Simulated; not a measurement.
{"formula": "C20H24Mo2N2O8", "space_group": "P-1", "property": "refractive index and optical absorption", "method": {"name": "r²SCAN+rVV10 by independent particles, moved to HSE06's gap, without excitons, local fields, phonons or spin–orbit coupling", "program": "dft", "known_error": "In our tests on 54 crystals with direct gaps over 1.2 eV, it missed the refractive index measured below the gap by 3% on average, while Abbe numbers were about a quarter too high, and absorption near the edge was often only half the measured."}, "notes": ["Local fields would lower the index and the absorption most for light polarised perpendicular to its chains.", "The onsets share the error of HSE06's gap. In our tests on 25 oxides of early transition metals to which it gave 2 to 4 eV, HSE06 missed the measured gap, mostly an edge of absorption, by 0.4 eV on average, and was usually too wide.", "Coordinates of k are in the reciprocal axes of the conventional cell.", "The remaining notes are on the crystal's structure and ground state.", "The gap in r²SCAN+rVV10 is typically 20 to 30% too narrow, by our tests."], "values": {"refractive_index_at_long_wavelengths": 1.87, "electronic_permittivity": 3.5, "refractive_index_at_589_nm": 1.98, "refractive_index_at_589_nm_by_polarisation": {"at 28° from b": 1.77, "at 26° from c": 1.89, "at 57° from a": 2.26}, "birefringence_at_long_wavelengths": 0.387, "birefringence_at_589_nm": 0.485, "abbe_number": null, "onset_of_direct_absorption_at_1_per_μm_eV": 2.42, "onset_above_band_gap_eV": 0.07, "onset_of_direct_absorption_at_10_per_μm_eV": 2.8, "direct_absorption_at_589_nm_per_μm": 0, "efficiency_of_an_ideal_solar_cell_0.5_μm_thick_by_direct_absorption_percent": 10.6}, "structure": {"cell": {"a": 7.73, "b": 8.076, "c": 9.647, "alpha": 74.26, "beta": 71.12, "gamma": 73.58}, "sites": [["N", "2i", 0.0624, 0.2351, 0.2062], ["H", "2i", 0.0607, 0.6585, 0.9669], ["H", "2i", 0.1605, 0.1323, 0.3927], ["H", "2i", 0.0774, 0.6194, 0.1996], ["H", "2i", 0.1091, 0.0414, 0.7074], ["H", "2i", 0.147, 0.7817, 0.4272], ["H", "2i", 0.2278, 0.53, 0.3166], ["H", "2i", 0.1768, 0.2432, 0.6257], ["H", "2i", 0.2926, 0.4673, 0.141], ["H", "2i", 0.3231, 0.0476, 0.5635], ["H", "2i", 0.3762, 0.5562, 0.806], ["H", "2i", 0.4167, 0.3682, 0.4683], ["H", "2i", 0.4802, 0.6719, 0.3841], ["Mo", "2i", 0.3883, 0.0852, 0.0586], ["C", "2i", 0.0376, 0.2032, 0.3538], ["C", "2i", 0.0858, 0.68, 0.8467], ["C", "2i", 0.1335, 0.7468, 0.5465], ["C", "2i", 0.2246, 0.5759, 0.1995], ["C", "2i", 0.2305, 0.1024, 0.6597], ["C", "2i", 0.2618, 0.6238, 0.7558], ["C", "2i", 0.2881, 0.6576, 0.6014], ["C", "2i", 0.3224, 0.7258, 0.1294], ["C", "2i", 0.3305, 0.0716, 0.7765], ["C", "2i", 0.4761, 0.5997, 0.4984], ["O", "2i", 0.2452, 0.8754, 0.1646], ["O", "2i", 0.2523, 0.1484, 0.8871], ["O", "2i", 0.509, 0.0329, 0.236], ["O", "2i", 0.4837, 0.6996, 0.0369]], "relaxed_in": "r²SCAN+rVV10", "starting_structure": "a measured one from the Crystallography Open Database"}, "ground_state": {"method": "r²SCAN+rVV10", "program": "dft", "energy_above_hull_meV_per_atom": 174, "magnetic_order": "none"}, "notes_on_the_results": {"notes": ["Every transition is moved up by 0.69 eV, which makes the least direct gap 2.36 eV, as in HSE06. That is also its band gap, to within 0.02 eV.", "The transition across r²SCAN+rVV10's least direct gap, at the zone-boundary point k = (0.5, 0, 0.5), is forbidden or nearly so: its Kane energy 2|p|²/m is under 0.01 eV. The first transition at that point whose mean Kane energy is 1 eV or more lies 3.03 eV higher.", "Some polarisation reaches 1 per μm at 2.40 eV, and at 2.71 eV all of them do, a spread of 0.31 eV. The first polarisation lies at 59° from a and the last at 20° from c, 84° apart. In between, the strongest absorption falls back to 0.51 per μm, at 2.64 eV.", "Up to 9 eV, the mean ε₂, smoothed, has 5 peaks, of which the lowest in energy and the most prominent are 2.0 at 2.9 eV, 4.2 at 3.8 eV, 6.2 at 5.6 eV and 2.2 at 7.7 eV.", "The mean index rises by 0.1405 from 656 to 486 nm, for an Abbe number of 7.0, which doesn't count, since the crystal absorbs at or near those wavelengths.", "Sunlight (AM1.5G) offers 8.2 mA/cm² above the band gap of 2.35 eV, of which a film 500 nm thick on a mirror, with no reflection at its front, absorbs 5.6. With only the radiative loss of a perfect absorber with that gap, a film's efficiency would be 10.6%.", "The remaining notes are on the crystal's structure and ground state.", "Its volume ends 8% smaller than in the measured structure from which it began. The calculation leaves out thermal and zero-point expansion."]}, "run_times": {"this_property": ["HSE06 single point with band energies (56 atoms, 3×3×3 k-mesh, bands at 9 k-points): 66 s on 32 vCPUs (AMD EPYC).", "r²SCAN+rVV10 single point with independent-particle optics, 2 runs (56 atoms, 36 k-points): 33 s (1 k-point for the optics, 82 empty bands) and 6.9 min (142 empty bands) on 16 vCPUs (AMD EPYC).", "Together these used 2.6 vCPU-hours."]}}